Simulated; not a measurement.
{"formula": "CaAl2SiO6", "space_group": "Cc", "property": "point defect", "of": {"defect": "P on Si's site"}, "method": {"name": "r²SCAN supercell at one k-point, searched from several starting structures in PBEsol, corrected for its size, and set against HSE06's band edges", "program": "VASP 6.6.1, with our DFT code for the band edges and the permittivity, and pydefect 0.10.1 for the correction"}, "notes": ["Charges from +1 to −1 were calculated, in a supercell of 80 atoms whose images lie 9.6 Å apart. There, at one mean-value k-point, away from Γ, VASP relaxed twelve defect structures with PBEsol, and then, with r²SCAN, the best at each charge that the defect held. A relaxation stops, often at its first step in the second functional, once it is predicted to gain under 4 meV more in the first or 8 meV in the second, and that gain is counted. One that runs out of steps may have up to 50 meV left. The size correction (after Kumagai and Oba) uses a static permittivity of 8.5 to 9.5 by axis.", "The remaining notes are on the crystal's structure and ground state.", "The gap in r²SCAN is typically 20 to 30% too narrow, by our tests."], "caution": "Some of these results are doubtful; see the notes after them.", "values": {"host_band_gap_eV": 6.64, "stable_charges": [1, -1], "transition_levels": [{"charges": "+1/-1", "above_valence_band_eV": 4.71, "below_conduction_band_eV": 1.94}], "formation_energy_with_fermi_level_at_valence_band_top_eV": {"+1": -2.33, "0": 3.22, "-1": 7.08}, "formation_energy_with_fermi_level_in_mid_gap_eV": 0.99, "growth_for_these_energies": {"favours_the_defect": "most", "chemical_potentials_from_elements_at_0_K_eV": {"P": 0.0, "Si": -1.74}, "in_equilibrium_with": ["the phases into which the crystal would decompose, in its place", "elemental P", "solid Al₂O₃ from the Materials Project", "solid Ca₃Al₂Si₃O₁₂ from the Materials Project", "solid Al₂SiO₅ from the Materials Project", "solid Ca₃(PO₄)₂ from the Materials Project"]}}, "structure": {"cell": {"a": 9.631, "b": 8.631, "c": 5.268, "beta": 105.91}, "sites": [["Ca", "4a", 0, 0.1866, 0], ["Al", "4a", 0.0081, 0.4107, 0.5208], ["Al", "4a", 0.2972, 0.402, 0.9695], ["Si", "4a", 0.2223, 0.0963, 0.5418], ["O", "4a", 0.1065, 0.4266, 0.8833], ["O", "4a", 0.1402, 0.2576, 0.4626], ["O", "4a", 0.1626, 0.0111, 0.7714], ["O", "4a", 0.3737, 0.4742, 0.7329], ["O", "4a", 0.3719, 0.2226, 0.0802], ["O", "4a", 0.3973, 0.0898, 0.634]], "relaxed_in": "r²SCAN", "starting_structure": "a calculated one from the Materials Project"}, "ground_state": {"method": "r²SCAN", "program": "our DFT code", "energy_above_hull_meV_per_atom": 56, "magnetic_order": "none"}, "notes_on_the_results": {"notes": ["Aligned by the mean electrostatic potential, HSE06's valence-band top lies 0.85 eV below r²SCAN's, and its conduction-band bottom 0.18 eV above r²SCAN's, whose gap is 5.62 eV with the supercell's settings. Unless it is said below, a deep level stays put while those edges move, so its depth changes by that edge's shift.", "The level (+1/−1) takes more than one electron at once (negative U), and there the charge 0 lies 0.84 eV higher.", "At a charge of +1, it has 4 O at 1.51 to 1.58 Å, where Si had 4 O at 1.60 to 1.66 Å. At a charge of −1, it has 3 O at 1.56 to 1.66 Å, where Si had 4 O at 1.60 to 1.66 Å (of which 1 O is now 2.87 Å away), and lies 1.0 Å off the site.", "These energies put the crystal 56 meV per atom above its competing phases of other formulas, so it is taken as level with them, which narrows the chemical potentials' range or fixes them.", "O₂ is taken as no richer than at 1000 K and 1 bar, and all else is at 0 K. With the Fermi level less than 2.33 eV above the valence-band top its energy is below zero, so it would form until it had pushed the Fermi level back. No growth is in equilibrium with so unstable a crystal. Its own atoms' chemical potentials are on average 0.06 eV higher than those that are used, and one element's may be many times that, which would shift the formation energies, but not the levels.", "Only the nearest neighbours are listed, so longer bonds may be left out. HSE06 often makes so wide a gap too narrow, by a few tenths of an eV or, in the widest, by over 2 eV, so levels may lie further from one edge or both than is given, and one just inside the true gap may be missed. The edges' error also passes into the formation energies of charged states, and of those with a shallow or localised carrier.", "The remaining notes are on the crystal's structure and ground state.", "Another structure of this formula, one from the Materials Project in space group C2, lies 36 meV per atom below the crystal."], "on_the_method": {"known_error": "Twenty donors' levels were 0.15 eV from measured ones on average, but the seven deeper than 0.1 eV were 0.4 off and the worst 1.4; formation energies were 0.5 eV off for Schottky and Frenkel pairs, nearly all in halides, and a like calculation of neutral oxygen vacancies was 0.8 eV off."}}, "run_times": {"this_property": ["Our DFT code, r²SCAN single point (20 atoms, 45 k-points): 17 s on 4 vCPUs (Intel Xeon).", "Our DFT code, HSE06 single point with band energies (20 atoms, 30 k-points, bands at 1 k-point): 30 s on 16 vCPUs (AMD EPYC).", "Our DFT code, r²SCAN single point with band energies (20 atoms, 90 k-points, bands at 4 k-points): 17 s on 4 vCPUs (Intel Xeon).", "Our DFT code, r²SCAN DFPT Γ-point phonons, permittivity and Born charges with their ground state (20 atoms, 45 k-points, further k-points of its own for the field's response): 30 s on 16 vCPUs (AMD EPYC).", "pydefect, finite-size charge corrections, 11 runs: 2 s each on 4 vCPUs (AMD EPYC), summing to 22 s.", "Its runs, timed or not, include those on the perfect crystal, and any on an element, but not those behind its hull of competing phases."]}}